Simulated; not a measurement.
{"formula": "Ni2Ru2Ir", "space_group": "P2_1/m", "property": "relaxed structure and formation energy", "method": {"name": "r²SCAN", "program": "dft", "known_error": "On alloys and other crystals with few anions or none in our tests, it missed measured formation enthalpies by 0.05 eV per atom and volumes by 1.5% on average. Its competing phases and elements may have used any of our builds. Put on one zero, their energies agreed within 0.13 meV per atom in nine of ten, but about one magnetic run in fifty ended in another state."}, "notes": ["A learned potential took the relaxation's first steps, and DFT finished it. No distortion of lower symmetry was looked for, except any that an order of spins or orbitals brings, so the crystal may be unstable against one.", "The values with spin–orbit coupling rest on a further run, with no atom moved. All the others leave it out.", "The hull is built from a list of measured and predicted phases of these elements, in the same method. Most of those were relaxed by a learned potential and then loosely by DFT, which in a few left the potential's cell as it was.", "In our tests the cohesive energies of 22 transition metals missed by 0.4 eV per atom on average, and a compound carries its elements' errors in proportion.", "The states at the Fermi level are averaged over about 0.1 eV.", "A label such as Ni1 counts that element's sites, in the structure's order.", "The formation energy is relative to ferromagnetic fcc Ni, hcp Ru and fcc Ir.", "Our list of phases has no other structure of this formula, so none was compared.", "This is the lowest state found from 11 collinear starts."], "values": {"formation_energy_eV_per_atom": 0.059, "energy_above_hull_meV_per_atom": 93, "cohesive_energy_eV_per_atom": 5.75, "band_gap_eV": 0.0, "states_at_fermi_level_per_eV_per_atom": 1.2, "unenhanced_sommerfeld_coefficient_mJ_per_K2_per_mol_of_atoms": 2.84, "density_g_per_cm3": 13.58, "volume_Å3_per_atom": 12.52, "magnetic_order": "none", "formation_energy_with_spin_orbit_eV_per_atom": 0.053, "band_gap_with_spin_orbit_eV": 0.0, "states_at_fermi_level_with_spin_orbit_per_eV_per_atom": 1.22, "dimensions_of_bonding": 3, "is_polar": false, "nearest_neighbours_Å": {"Ni–Ni": 2.53, "Ni–Ru": 2.54, "Ru–Ir": 2.55}, "neighbours": {"Ni1": "3 Ni (1 at 2.53 and 2 at 2.58 Å), 6 Ru at 2.54 to 2.69 Å and 3 Ir (2 at 2.57 and 1 at 2.69 Å) [anticuboctahedron]", "Ni2": "5 Ni (1 at 2.53, 2 at 2.55 and 2 at 2.58 Å), 2 Ir at 2.56 and 2.69 Å and 5 Ru at 2.57 to 2.62 Å [anticuboctahedron]", "Ru1": "6 Ni at 2.54 to 2.64 Å, 3 Ir (1 at 2.60 and 2 at 2.62 Å) and 3 Ru (2 at 2.61 and 1 at 2.70 Å) [anticuboctahedron]", "Ru2": "4 Ir (1 at 2.55, 1 at 2.63 and 2 at 2.65 Å), 5 Ni at 2.58 to 2.69 Å and 3 Ru (2 at 2.60 and 1 at 2.70 Å) [anticuboctahedron]", "Ir": "7 Ru at 2.55 to 2.65 Å and 5 Ni (1 at 2.56, 2 at 2.57 and 2 at 2.69 Å) [anticuboctahedron]"}, "shortest_distances_of_other_pairs_Å": {"Ir–Ir": 3.68}, "lowest_mixture_of_other_formulas": [{"formula": "Ru2Ir", "space_group": "Cmcm", "share_of_atoms": 0.6, "formation_energy_eV_per_atom": -0.057, "structure_is_from": "Alexandria"}, {"formula": "Ni", "share_of_atoms": 0.4}], "energy_above_that_mixture_meV_per_atom": 93}, "structure": {"cell": {"a": 4.53, "b": 4.218, "c": 6.907, "beta": 108.46}, "sites": [["Ni", "2e", 0.0644, 0.25, 0.2923], ["Ni", "2e", 0.8715, 0.25, 0.9062], ["Ru", "2e", 0.459, 0.25, 0.0998], ["Ru", "2e", 0.6731, 0.25, 0.5112], ["Ir", "2e", 0.2563, 0.25, 0.7025]], "relaxed_in": "r²SCAN", "before_relaxation": {"source": "a calculated one from the Alexandria database", "space_group": "P2_1/m", "cell": {"a": 4.586, "b": 4.263, "c": 6.974, "beta": 108.51}, "sites": [["Ni", "2e", 0.0638, 0.25, 0.2926], ["Ni", "2e", 0.8709, 0.25, 0.9059], ["Ru", "2e", 0.4596, 0.25, 0.0998], ["Ru", "2e", 0.6727, 0.25, 0.5112], ["Ir", "2e", 0.2562, 0.25, 0.7021]]}}, "run_times": {"relaxation_and_ground_state": ["The learned potential PET-OMat, first guess at the structure, which DFT may not use (10 atoms): 9 s on 4 vCPUs (AMD EPYC).", "r²SCAN single point, 4 runs (10 atoms): from 14 s (280 k-points, light settings) to 26 s (72 k-points, spin-polarised) on 4 vCPUs (Intel Xeon), summing to 77 s.", "r²SCAN single point, 25 runs: from 7 s (10 atoms, 280 k-points, spin-polarised, light settings) to 75 s (10 atoms, 704 k-points, spin-polarised) on 16 vCPUs, summing to 11 min.", "r²SCAN relaxation, 2 runs (10 atoms, 288 k-points, spin-polarised, 6 steps): 53 to 70 s each on 16 vCPUs (Intel Xeon).", "r²SCAN single point with band energies (10 atoms, 350 k-points, bands at 492 k-points): 22 s on 16 vCPUs (Intel Xeon).", "r²SCAN single point with density of states (10 atoms, 150 k-points, 1,200-point k-mesh for the density of states): 11 s on 16 vCPUs (Intel Xeon).", "r²SCAN+SOC single point with density of states (10 atoms, 150 k-points, 1,200-point k-mesh for the density of states): 62 s on 16 vCPUs (Intel Xeon).", "Together these used 4.1 vCPU-hours."]}}